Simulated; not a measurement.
{"formula": "Ni(SeO3)2", "space_group": "P2_1/c", "property": "effective masses", "method": {"name": "r²SCAN+U without spin–orbit coupling or phonons, as the bare bands' conductivity masses, averaged over each edge's carriers at 300 K", "program": "The DFT code and BoltzTraP2 26.3.1", "known_error": "We have no test on the edges of a gap that may lie between d levels, whose masses depend strongly on the functional and the U."}, "notes": ["A carrier's mass is the harmonic mean over directions.", "The distance to the next band is the least at one k-point, among the states within 0.1 eV of the edge.", "Coordinates of k are in the reciprocal axes of the conventional cell.", "The remaining notes are on the crystal's structure and ground state.", "In a compound of low-spin Fe, Co or Ni without moments, the gap in r²SCAN+U can be too wide as well as too narrow."], "caution": "Some of these results are doubtful; see the notes after them.", "values": {"electron_mass_mₑ": 1.7, "electron_masses_by_direction_mₑ": {"at 13° from the normal to the ab plane": 1.5, "along b": 1.8, "at 13° from a": 1.9}, "electron_density_of_states_mass_mₑ": 3.8, "effective_density_of_conduction_states_at_300_K_per_cm3": 1.9e+20, "conduction_bottom_at": "zone-boundary point k = (0.5, 0.5, −0.5)", "distance_to_the_next_conduction_band_eV": 0.0, "hole_mass_mₑ": 2.9, "hole_masses_by_direction_mₑ": {"at 19° from the normal to the bc plane": 1.9, "along b": 3.0, "at 19° from c": 5.3}, "hole_density_of_states_mass_mₑ": 4.7, "effective_density_of_valence_states_at_300_K_per_cm3": 2.5e+20, "valence_top_at": "zone-boundary point k = (0, 0.5, 0)", "distance_to_the_next_valence_band_eV": 0.0}, "structure": {"cell": {"a": 4.991, "b": 6.59, "c": 8.64, "beta": 124.47}, "sites": [["Ni", "2a", 0, 0, 0], ["Se", "4e", 0.3153, 0.1722, 0.8003], ["O", "4e", 0.1952, 0.0774, 0.2492], ["O", "4e", 0.2761, 0.7251, 0.5799], ["O", "4e", 0.3035, 0.1618, 0.9977]], "relaxed_in": "r²SCAN+U (U = 2.4 eV on Ni)", "starting_structure": "a guess, made by putting other elements into another crystal's structure, and relaxing or resizing it with learned potentials"}, "ground_state": {"method": "r²SCAN+U", "program": "dft", "energy_above_hull_meV_per_atom": 117, "magnetic_order": "none"}, "notes_on_the_results": {"notes": ["Two bands meet at the conduction bottom, to within 5 meV.", "Two bands meet at the valence top, to within 5 meV.", "The gap of these bands, 1.35 eV, is well under HSE06's with spin–orbit coupling, 2.33, but HSE06 can overstate the gaps of such compounds, so either may be the nearer."]}, "run_times": {"this_property": ["r²SCAN+U single point with band energies, 6 runs (18 atoms, 160 k-points): from 11 s (bands at 77 k-points) to 25 s (bands at 320 k-points) on 16 vCPUs (AMD EPYC), summing to 1.8 min.", "BoltzTraP2, band interpolation and Boltzmann transport (18 atoms, 7 bands, 589 irreducible k-points): 7 s on 4 vCPUs (AMD EPYC).", "Together these used 30 vCPU-minutes."]}}